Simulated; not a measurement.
{"formula": "CaCoH3", "space_group": "Pm-3m", "property": "magnetic ground state among collinear orders", "method": {"name": "r²SCAN", "program": "dft", "known_error": "On insulators without a U in our tests, it told rightly whether a magnet has a net moment or is an antiferromagnet in 124 of 135, missed measured ordered moments by 0.4 μB on average, and gave an order to 9 of 22 that really have none. Its competing phases and elements may have used any of our builds. Put on one zero, their energies agreed within 0.13 meV per atom in nine of ten, but about one magnetic run in fifty ended in another state."}, "notes": ["The moments are spins alone, and a site's is that within a sphere whose radius is about 0.4 of its atom's shortest bond.", "r²SCAN puts the magnetic metals Cr, Fe and Co too low in energy beside many of their compounds, so this crystal's energy above the hull may be too high."], "caution": "Some of these results are doubtful; see the notes after them.", "values": {"magnetic_order": "antiferromagnetic", "kind_of_order_is_decided_in_this_method": true, "net_moment_μB_per_formula_unit": 0.0, "site_moments_μB": {"Co": [1.4, -1.4]}, "list_of_orders": [{"order": "the ground state's order (spins opposed in all of the Co–Co pairs at 3.55 Å)", "energy_meV_per_magnetic_atom": -324}, {"order": "spins opposed in 2/3 of the Co–Co pairs at 3.55 Å", "energy_meV_per_magnetic_atom": -278}, {"order": "spins opposed in 1/3 of the Co–Co pairs at 3.55 Å", "energy_meV_per_magnetic_atom": -159}, {"order": "parallel spins", "energy_meV_per_magnetic_atom": 0}]}, "structure": {"cell": {"a": 3.523}, "sites": [["Ca", "1a", 0, 0, 0], ["Co", "1b", 0.5, 0.5, 0.5], ["H", "3c", 0, 0.5, 0.5]], "relaxed_in": "r²SCAN", "starting_structure": "a calculated one from the Open Quantum Materials Database"}, "ground_state": {"method": "r²SCAN", "program": "dft", "energy_above_hull_meV_per_atom": 5}, "notes_on_the_results": {"notes": ["By their coarse meshes of k-points, the list's energies can be several meV off.", "Spins are opposed in all of the Co–Co pairs at 3.52 Å and in none at 4.98 Å. The spins form alternating (111) layers, 2.0 Å apart.", "This is the lowest state found from five collinear starts. The list's distances and energies, per Co, are from rougher runs with fewer k-points, on the structure relaxed from parallel spins. With the two compared states relaxed and with the full k-points, this state lies 329 meV per Co below parallel spins. The list leaves out the state without moments, which lies at +246. In the list, the states at −159 and 0 are metals.", "Without a U, the gap in r²SCAN of a compound with moments on an open d shell can be several times too narrow."]}}